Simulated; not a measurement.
{"series": "Responses to fields and strains: Fluorite oxides with 4 In on cation sites and 2 anion vacancies, in a cell of 32 formula units, stress-free", "what_changes": "the host", "about": "These values are gathered from the members' own records, and the series may have further members that aren't given here. A pair of members is compared in the methods that have both. The methods disagree on it if two put it in opposite orders, each by more than any stated margin, and it's otherwise too close to tell if one is within that margin. Signs are counted likewise. A percentage is null where the mean size is within the margin. Agreement between methods doesn't show that they're right.", "quantities": [{"quantity": "the polar phase's mean static permittivity", "methods_and_checks": ["DFT, for one domain at 0 K, from structures that the learned potential PET-MAD proposed. Each functional has its own relaxations. Against measurements, the static permittivity of stress-free cells in r²SCAN+rVV10 had errors of −31 to +145% (8 values) in HfO2 and its alloys and −11 to +27% (6 values) in ZrO2 and its alloys."], "members": [{"member": "Hf0.5Zr0.5O2", "note": "In LDA the polar cell lies 30% of the way from the pure phase to the tetragonal phase, so its piezoelectric constants can be far from an undistorted one's.", "r²SCAN+rVV10": 26.6, "r²SCAN": 26.4, "PBEsol": 27.4, "LDA": 28.9, "HSE06": 25.3}, {"member": "HfO2", "r²SCAN+rVV10": 20.7, "r²SCAN": 21.5, "PBEsol": 22.1, "LDA": 20.9, "HSE06": 21.1}, {"member": "ZrO2", "r²SCAN+rVV10": 25.5, "r²SCAN": 26.9, "PBEsol": 26.5, "LDA": 25.0, "HSE06": 26.2}], "agreement": {"margin": 0.3, "all methods": {"on_each_member's_sign": {"agree": 3, "disagree": 0}, "on_each_pair's_order": {"agree": 2, "disagree": 1}}, "r²SCAN against r²SCAN+rVV10": {"on_each_member's_sign": {"agree": 3, "disagree": 0}, "on_each_pair's_order": {"agree": 2, "disagree": 1}, "mean_difference": 0.667, "mean_absolute_difference_as_percent_of_the_mean_size": 3.3, "mean_absolute_difference_in_changes_between_members_as_percent_of_their_mean_size": 27.1}, "PBEsol against r²SCAN+rVV10": {"on_each_member's_sign": {"agree": 3, "disagree": 0}, "on_each_pair's_order": {"agree": 3, "disagree": 0}, "mean_difference": 1.07, "mean_absolute_difference_as_percent_of_the_mean_size": 4.4, "mean_absolute_difference_in_changes_between_members_as_percent_of_their_mean_size": 10.2}, "LDA against r²SCAN+rVV10": {"on_each_member's_sign": {"agree": 3, "disagree": 0}, "on_each_pair's_order": {"agree": 3, "disagree": 0}, "mean_difference": 0.667, "mean_absolute_difference_as_percent_of_the_mean_size": 4.1, "mean_absolute_difference_in_changes_between_members_as_percent_of_their_mean_size": 47.5}, "HSE06 against r²SCAN+rVV10": {"on_each_member's_sign": {"agree": 3, "disagree": 0}, "on_each_pair's_order": {"agree": 2, "disagree": 1}, "mean_difference": -0.0667, "mean_absolute_difference_as_percent_of_the_mean_size": 3.3, "mean_absolute_difference_in_changes_between_members_as_percent_of_their_mean_size": 33.9}}}, {"quantity": "the polar phase's e33, in C/m²", "methods_and_checks": ["DFT, for one domain at 0 K, from structures that the learned potential PET-MAD proposed. Each functional has its own relaxations. Signs are for an axis along the polarisation, as counted from the fluorite structure. This quantity wasn't checked against measurements in HfO2 or ZrO2."], "members": [{"member": "Hf0.5Zr0.5O2", "note": "In LDA the polar cell lies 30% of the way from the pure phase to the tetragonal phase, so its piezoelectric constants can be far from an undistorted one's.", "r²SCAN": -0.6, "PBEsol": -0.57, "LDA": -0.23, "HSE06": -0.79}, {"member": "HfO2", "r²SCAN": -1.14, "PBEsol": -1.14, "LDA": -1.22, "HSE06": -1.15}, {"member": "ZrO2", "r²SCAN": -1.42, "PBEsol": -1.31, "LDA": -1.41, "HSE06": -1.34}]}, {"quantity": "the polar phase's d33 with its plane clamped, in pm/V", "methods_and_checks": ["DFT, for one domain at 0 K, from structures that the learned potential PET-MAD proposed. Each functional has its own relaxations. Signs are for an axis along the polarisation, as counted from the fluorite structure. This quantity wasn't checked against measurements in HfO2 or ZrO2."], "members": [{"member": "Hf0.5Zr0.5O2", "note": "In LDA the polar cell lies 30% of the way from the pure phase to the tetragonal phase, so its piezoelectric constants can be far from an undistorted one's.", "r²SCAN": -1.54, "PBEsol": -1.5, "LDA": -0.64, "HSE06": -2.04}, {"member": "HfO2", "r²SCAN": -3.01, "PBEsol": -3.18, "LDA": -3.25, "HSE06": -3.03}, {"member": "ZrO2", "r²SCAN": -4.1, "PBEsol": -3.87, "LDA": -3.94, "HSE06": -3.76}]}, {"quantity": "the tetragonal phase's mean static permittivity", "methods_and_checks": ["DFT, for one domain at 0 K, from structures that the learned potential PET-MAD proposed. Each functional has its own relaxations. Against measurements, the static permittivity of stress-free cells in r²SCAN+rVV10 had errors of −31 to +145% (8 values) in HfO2 and its alloys and −11 to +27% (6 values) in ZrO2 and its alloys."], "members": [{"member": "Hf0.5Zr0.5O2", "note": "In r²SCAN and HSE06 the tetragonal cell has distorted with the cell's own period, and only 38 to 43% of the Hf and Zr that could have eight bonds keep them. That can halve its permittivity. The other methods are in a less distorted form. In r²SCAN+rVV10 the tetragonal cell would deform if it were wholly free, so its permittivity is only that of a held cell. The other methods weren't tested for that. The tetragonal phase's ions don't respond linearly to fields of ±1 MV/cm in r²SCAN+rVV10, so its linear values may hold only for much smaller ones.", "PBEsol": 60.2, "LDA": 42.3, "HSE06": 29.9}, {"member": "HfO2", "note": "In every method the tetragonal cell has distorted with the cell's own period, and only 38 to 52% of the Hf and Zr that could have eight bonds keep them. That can halve its permittivity. In r²SCAN+rVV10 the tetragonal cell would deform if it were wholly free, so its permittivity is only that of a held cell. The other methods weren't tested for that.", "PBEsol": 33.8, "LDA": 29.3, "HSE06": 29.7}, {"member": "ZrO2", "r²SCAN+rVV10": 43.9, "r²SCAN": 52.0, "PBEsol": 48.1, "LDA": 38.1, "HSE06": 51.3}]}, {"quantity": "the monoclinic phase's mean static permittivity", "methods_and_checks": ["DFT, for one domain at 0 K, from structures that the learned potential PET-MAD proposed. Each functional has its own relaxations. Against measurements, the static permittivity of stress-free cells in r²SCAN+rVV10 had errors of −31 to +145% (8 values) in HfO2 and its alloys and −11 to +27% (6 values) in ZrO2 and its alloys."], "members": [{"member": "Hf0.5Zr0.5O2", "r²SCAN+rVV10": 17.7, "r²SCAN": 18.0, "PBEsol": 18.6, "LDA": 17.7, "HSE06": 17.5}, {"member": "HfO2", "r²SCAN+rVV10": 16.6, "r²SCAN": 17.0, "PBEsol": 17.6, "LDA": 16.8, "HSE06": 16.4}, {"member": "ZrO2", "r²SCAN+rVV10": 18.7, "r²SCAN": 19.1, "PBEsol": 19.6, "LDA": 18.5, "HSE06": 18.6}], "agreement": {"margin": 0.2, "all methods": {"on_each_member's_sign": {"agree": 3, "disagree": 0}, "on_each_pair's_order": {"agree": 3, "disagree": 0}}, "r²SCAN against r²SCAN+rVV10": {"on_each_member's_sign": {"agree": 3, "disagree": 0}, "on_each_pair's_order": {"agree": 3, "disagree": 0}, "mean_difference": 0.367, "mean_absolute_difference_as_percent_of_the_mean_size": 2.1, "mean_absolute_difference_in_changes_between_members_as_percent_of_their_mean_size": 4.8}, "PBEsol against r²SCAN+rVV10": {"on_each_member's_sign": {"agree": 3, "disagree": 0}, "on_each_pair's_order": {"agree": 3, "disagree": 0}, "mean_difference": 0.933, "mean_absolute_difference_as_percent_of_the_mean_size": 5.3, "mean_absolute_difference_in_changes_between_members_as_percent_of_their_mean_size": 4.8}, "LDA against r²SCAN+rVV10": {"on_each_member's_sign": {"agree": 3, "disagree": 0}, "on_each_pair's_order": {"agree": 3, "disagree": 0}, "mean_difference": 0.0, "mean_absolute_difference_as_percent_of_the_mean_size": 0.8, "mean_absolute_difference_in_changes_between_members_as_percent_of_their_mean_size": 19.0}, "HSE06 against r²SCAN+rVV10": {"on_each_member's_sign": {"agree": 3, "disagree": 0}, "on_each_pair's_order": {"agree": 3, "disagree": 0}, "mean_difference": -0.167, "mean_absolute_difference_as_percent_of_the_mean_size": 0.9, "mean_absolute_difference_in_changes_between_members_as_percent_of_their_mean_size": 4.8}}}]}